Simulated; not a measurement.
{"material": "amorphous Sc₀.₇Hf₀.₃O₁.₆₅ on Si", "family": "amorphous insulators on silicon, germanium and other cubic channels", "design": {"channel": "Si", "host": "Sc", "guest": "Hf", "share": 0.3, "nitrogen": 0}, "what": "band alignment of amorphous Sc₀.₇Hf₀.₃O₁.₆₅ and Si(001), as the mean of 8 stacks", "method": "A stack is periodic, with two abrupt interfaces on Si(001), and has no native oxide, interlayer or hydrogen. No fixed charge is added. The insulator has just enough extra anions to take the electrons of the faces' cut bonds. The insulator was melted and quenched between the faces by the learned potential PET-MAD, with every mass set to 25 u, under restraints that keep the channel whole, its back bonds free of anions, the anions apart and the film unpolarised. Then r²SCAN relaxed it for up to about eight steps at one k-point, with the channel's inner planes held, and lined up the two sides by the potentials at their atoms. The insulator's edges are medians over 6 cells of the glass alone, which PET-MAD quenched and r²SCAN relaxed. They are from PBE0 with 1/ε∞ of exact exchange, in one snapshot of PET-MAD's zero-point and 300 K vibrations. The channel's edges are HSE06's at r²SCAN's lattice, with the valence edge raised as spin–orbit coupling raises r²SCAN's. The code is our DFT code, but for the channel's lattice and spin–orbit shift and the glass's ε∞, which are VASP's. VASP is version 6.6.1, in our patched build r9 for the channel, and our patched build r10 for the permittivity. Stacks and cells of the glass are tested by their structures, with limits of our own, and those that fail are left out of the means. A stack fails if no chain of bonds leads through its insulator, if it holds a molecule of N₂, or if it partly crystallised. A cell of the glass fails for either of the last two reasons, and also counts as partly crystallised if neighbouring cations' bond-order vectors q₆ overlap by over 0.5 on average. One with a bond between two anions is also run in r²SCAN on 2×2×2 k-points, and fails unless it has a gap of at least 0.5 eV there. Any that fail several tests are counted under only one. The method's own check against measurements was made without these tests. PET-MAD gives forces in two ways, as the gradient of its energy and by a quicker direct prediction, which needn't agree with it. The glass alone was quenched with the gradient. The stacks, and the glasses in the method's own check against measurements, were quenched with the direct forces. On average, the middles of the stacks' films are 96% as dense as the glass. The optical permittivity is from r²SCAN in VASP.", "check_against_measurements": {"summary": "This method failed its check, against internal photoemission from one group on 12 channels and photoemission from seven groups on silicon. Between channels, a change in the insulator's conduction edge over the channel's valence edge was 0.68 eV off (root mean square), where 0.5 was allowed and predicting no change gives 0.70. A change of insulator was 0.69 eV off for electrons, against 0.64, and 0.87 for holes, against 0.92. Without silica, both were about twice as far off as predicting no change. Against internal photoemission, the conduction edges of insulators other than silica lay 0.5 eV too low on silicon, on average, and 0.5 eV too high on germanium. Barriers for holes were 0.7 eV too high on average, and Al₂O₃'s and HfO₂'s on silicon 0.9 to 2.3 eV too high. Nine of the alloy channels weren't compared, SiGe among them. The channel's gap, which the barrier for electrons subtracts, is unchecked, as are the density, the permittivity and the bonds.", "properties": {}}, "caveats": ["The potential feels no long-range field, and it sets where the ions near the interface end up, and so the interface's dipole. Melting eight pairs again in r²SCAN moved their mean barriers by up to 0.7 eV, and the standard errors leave that out.", "A stack has a gap if r²SCAN gives it over 0.3 eV at its one k-point. The others are averaged in, and the mean is unsound if they are the majority.", "By our own rule, a cell is partly crystallised if its cations' strongest Bragg peak is over half a perfect crystal's. Glassy ones have 0.15 to 0.4 of it, and some lie between.", "The hybrid's gaps of these glasses can miss those of real films by about 2 eV either way. Silica's is 9.9 eV against a measured 8.9 (Afanas'ev and Stesmans, 2000)."], "against_photoemission": "This very pair wasn't compared. In the check's Sc₂O₃ on Si, the insulator's conduction edge over the channel's valence edge is 0.33 eV below one group's measured value, and the barrier for holes is 0.51 eV above what follows from that group's gap of the insulator. This design may miss by another amount.", "percent_of_stacks_with_a_gap": 100.0, "channel_gap_ev": 1.117, "values": {"electron_barrier_ev": 1.477, "hole_barrier_ev": 3.318, "insulator_gap_ev": 5.912, "density_g_cm3": 5.59, "optical_permittivity": 4.189}, "standard_errors_of_sampling": {"electron_barrier_ev": 0.114, "hole_barrier_ev": 0.14, "insulator_gap_ev": 0.124, "density_g_cm3": 0.068, "optical_permittivity": 0.051}, "standard_deviation_between_stacks_ev": 0.295, "with_the_glass_edges_from": {"r2scan": {"electron_barrier_ev": 0.838, "hole_barrier_ev": 2.447}, "hse06": {"electron_barrier_ev": 1.343, "hole_barrier_ev": 3.131}, "dielectric_dependent_pbe0_at_rest": {"electron_barrier_ev": 1.646, "hole_barrier_ev": 3.452}}, "tests_of_the_structures": {"stacks": {"calculated": 10, "passed": 8, "partly_crystallised": 2}, "cells_of_the_glass": {"calculated": 6, "passed": 6}}, "definitions": "The barrier for holes is the channel's valence edge less the insulator's, and that for electrons is the insulator's conduction edge less the channel's. By our own rule, the glass's valence edge passes over one filled level for every 20 anions, which in oxides usually puts it 0.2 to 0.7 eV under the highest, and with nitrogen can put it further. Its conduction edge passes over up to as many empty levels that are spread over fewer than ten atoms.", "run_times": ["r²SCAN and HSE06 on the channel's crystal in our DFT code (8 atoms): 26 s on 16 vCPUs (Intel Xeon).", "melt and quench of the insulator on the channel with PET-MAD, 10 runs (218 atoms): 603 to 1,616 s each on 16 vCPUs (AMD EPYC, Intel Xeon).", "r²SCAN relaxation of the stack in our DFT code, 10 runs (218 atoms): 156 to 332 s each on 16 vCPUs (AMD EPYC, Intel Xeon).", "melt, quench and vibrations of the glass with PET-MAD, on its energy's gradient, 6 runs (106 atoms): 1,701 to 3,241 s each on 4 vCPUs (AMD EPYC, Intel Xeon).", "r²SCAN relaxation of the glass in our DFT code, 6 runs (106 atoms): 97 to 909 s each on 16 vCPUs (AMD EPYC, Intel Xeon).", "levels of the glass in our DFT code, once with HSE06 and twice with dielectric-dependent PBE0, 6 runs (106 atoms): 314 to 906 s each on 16 vCPUs (AMD EPYC, Intel Xeon)."]}